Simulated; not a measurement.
{"formula": "KCaBiBr6", "space_group": "P-31c", "property": "electric field gradients and quadrupole couplings", "method": {"name": "r²SCAN+rVV10", "program": "dft", "known_error": "In our tests on 74 crystals, 83 quadrupole couplings of various elements lay typically 10% from the measured ones, and within 25% four times in five, though small ones can be far off."}, "notes": ["The gradients are for atoms at rest. Vzz is the tensor's principal value of largest size. A coupling is the size of eQVzz/h, for the isotope's tabulated quadrupole moment Q (Stone, IAEA, INDC(NDS)-0833, 2021, and for Bi arXiv:2503.19488). The gradients are calculated with harder PAW data than usual, which can change the gradients at elements other than Bi by about a tenth.", "Spin–orbit coupling is left out, which can move the gradients at and beside Bi. In our tests it moved some heavy elements' by next to nothing, and Bi's in Bi₂Se₃ by over half.", "The remaining notes are on the crystal's structure and ground state.", "Without spin–orbit coupling, the gap in r²SCAN+rVV10 of a compound of Pb, Bi or Po can be far wider than the real one, as it is in PbTe and Bi₂Te₃.", "With spin–orbit coupling a gap in r²SCAN+rVV10 is usually too narrow, so it needn't be nearer the real one than the gap without."], "structure": {"cell": {"a": 7.405, "c": 13.675}, "sites": [["K", "2b", 0, 0, 0], ["Ca", "2c", "1/3", "2/3", 0.25], ["Bi", "2d", "2/3", "1/3", 0.25], ["Br", "12i", 0.0017, 0.3671, 0.6293]], "relaxed_in": "r²SCAN+rVV10", "starting_structure": "a calculated one from the Alexandria database"}, "values": {"sites": {"K": {"Vzz_1e21_V_per_m2": 0.041, "asymmetry": 0.0, "isotope": "39K", "quadrupole_coupling_size_MHz": 0.059, "highest_NQR_line_MHz": 0.03}, "Ca": {"Vzz_1e21_V_per_m2": 0.177, "asymmetry": 0.0, "isotope": "43Ca", "quadrupole_coupling_size_MHz": 0.174, "highest_NQR_line_MHz": 0.037}, "Bi": {"Vzz_1e21_V_per_m2": 0.058, "asymmetry": 0.0, "Vzz_axis": "along c", "isotope": "209Bi", "quadrupole_coupling_size_MHz": 0.592, "highest_NQR_line_MHz": 0.099}, "Br": {"Vzz_1e21_V_per_m2": 19.5, "asymmetry": 0.51, "isotope": "79Br", "quadrupole_coupling_size_MHz": 146, "highest_NQR_line_MHz": 76.0}}}, "ground_state": {"method": "r²SCAN+rVV10", "program": "dft", "energy_above_hull_meV_per_atom": 13, "magnetic_order": "none"}, "notes_on_the_results": {"notes": ["By Löwdin's projections, Bi's p orbital along the axis of Vzz holds 0.66 electrons, and the two across it 0.66 each on average. These counts move charge from anions to cations, so they compare only between sites with like neighbours, and to about 0.03 electron. In our tests an imbalance of under 0.2 electron followed the gradient poorly."]}, "run_times": {"this_property": ["r²SCAN+rVV10 single point with electric field gradients (18 atoms, 75 k-points, 800 eV cutoff): 31 s on 16 vCPUs (Intel Xeon).", "r²SCAN+rVV10 single point (18 atoms, 75 k-points): 15 s on 16 vCPUs (Intel Xeon).", "Together these used 12 vCPU-minutes."]}}